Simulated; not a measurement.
{"formula": "BaMg2Pd3", "space_group": "P6/mmm", "property": "relaxed structure and formation energy", "method": {"name": "r²SCAN", "program": "dft", "known_error": "On alloys and other crystals with few anions or none in our tests, it missed measured formation enthalpies by 0.05 eV per atom and volumes by 1.5% on average. Its competing phases and elements may have used any of our builds. Put on one zero, their energies agreed within 0.13 meV per atom in nine of ten, but about one magnetic run in fifty ended in another state."}, "notes": ["A learned potential took the relaxation's first steps, and DFT finished it. No distortion of lower symmetry was looked for, except any that an order of spins or orbitals brings, so the crystal may be unstable against one.", "The hull is built from a list of measured and predicted phases of these elements, in the same method. Most of those were relaxed by a learned potential and then loosely by DFT, which in a few left the potential's cell as it was.", "In our tests the cohesive energies of 22 transition metals missed by 0.4 eV per atom on average, and a compound carries its elements' errors in proportion.", "The states at the Fermi level are averaged over about 0.1 eV.", "The formation energy is relative to bcc Ba, hcp Mg and fcc Pd (ferromagnetic in r²SCAN, unlike the real metal; the moments lower that metal by about 10 meV per Pd atom).", "Our list of phases has no other structure of this formula, so none was compared."], "structure": {"cell": {"a": 5.901, "c": 4.127}, "sites": [["Ba", "1a", 0, 0, 0], ["Mg", "2c", "1/3", "2/3", 0], ["Pd", "3g", 0.5, 0, 0.5]], "relaxed_in": "r²SCAN", "before_relaxation": {"source": "a calculated one from the Alexandria database", "space_group": "P6/mmm", "cell": {"a": 5.97, "c": 4.141}, "sites": [["Ba", "1a", 0, 0, 0], ["Mg", "2c", "1/3", "2/3", 0], ["Pd", "3g", 0.5, 0, 0.5]]}}, "values": {"formation_energy_eV_per_atom": -0.589, "energy_above_hull_meV_per_atom": 86, "cohesive_energy_eV_per_atom": 3.55, "band_gap_eV": 0.0, "states_at_fermi_level_per_eV_per_atom": 0.33, "unenhanced_sommerfeld_coefficient_mJ_per_K2_per_mol_of_atoms": 0.77, "density_g_per_cm3": 6.74, "volume_Å3_per_atom": 20.74, "magnetic_order": "none", "dimensions_of_bonding": 3, "is_polar": false, "nearest_neighbours_Å": {"Mg–Pd": 2.68, "Ba–Mg": 3.41}, "neighbours": {"Ba": "6 Mg at 3.41 Å, 12 Pd at 3.60 Å and 2 Ba at 4.13 Å", "Mg": "6 Pd at 2.68 Å, 3 Mg at 3.41 Å and 3 Ba at 3.41 Å", "Pd": "4 Mg at 2.68 Å, 4 Pd at 2.95 Å and 4 Ba at 3.60 Å"}, "lowest_mixture_of_other_formulas": [{"formula": "MgPd", "space_group": "Pm-3m", "share_of_atoms": 0.667, "formation_energy_eV_per_atom": -0.717, "structure_is_from": "the Materials Project"}, {"formula": "BaPd", "space_group": "P6_3/mmc", "share_of_atoms": 0.333, "formation_energy_eV_per_atom": -0.589, "structure_is_from": "the Materials Project"}], "energy_above_that_mixture_meV_per_atom": 86}, "notes_on_the_results": {"notes": ["No lower state came from starting with parallel spins."]}, "run_times": {"relaxation_and_ground_state": ["The learned potential PET-MAD, first guess at the structure, which DFT may not use (6 atoms): 9 s on 4 vCPUs (AMD EPYC).", "r²SCAN single point, 5 runs (6 atoms): from 7 s (324 k-points, light settings) to 15 s (972 k-points) on 4 vCPUs (AMD EPYC), summing to 52 s.", "r²SCAN relaxation (6 atoms, 441 k-points, 5 steps): 15 s on 4 vCPUs (AMD EPYC).", "r²SCAN relaxation (6 atoms, 972 k-points, 4 steps): 8 s on 16 vCPUs (AMD EPYC).", "r²SCAN single point with band energies (6 atoms, 490 k-points, bands at 164 k-points): 14 s on 4 vCPUs (AMD EPYC).", "Together these used 8.1 vCPU-minutes."]}}